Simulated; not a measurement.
{"formula": "BaGeTeO6", "space_group": "P312", "property": "effective masses", "method": {"name": "r²SCAN without spin–orbit coupling or phonons, as the bare bands' conductivity masses, averaged over each edge's carriers at 300 K", "program": "The DFT code and BoltzTraP2 26.3.1", "known_error": "We have no test on bands as narrow as its holes', whose masses depend strongly on the functional, and whose real carriers often hop as small polarons, while in our tests the electrons' masses of 12 semiconductors were 8% off HSE06's."}, "notes": ["A carrier's mass is the harmonic mean over directions.", "The distance to the next band is the least at one k-point, among the states within 0.1 eV of the edge.", "Coordinates of k are in the reciprocal axes of the conventional cell.", "The remaining notes are on the crystal's structure and ground state.", "The gap in r²SCAN is typically 20 to 30% too narrow, by our tests."], "values": {"electron_mass_mₑ": 0.51, "electron_masses_by_direction_mₑ": {"in the ab plane": 0.46, "along c": 0.68}, "electron_density_of_states_mass_mₑ": 0.51, "effective_density_of_conduction_states_at_300_K_per_cm3": 9.1e+18, "conduction_bottom_at": "Γ", "distance_to_the_next_conduction_band_eV": 2.61, "hole_mass_mₑ": 4.3, "hole_masses_by_direction_mₑ": {"in the ab plane": 4.3, "along c": 4.4}, "hole_density_of_states_mass_mₑ": 14, "effective_density_of_valence_states_at_300_K_per_cm3": 1.4e+21, "valence_top_at": "near k = (0.21, 0.04, 0.05)", "distance_to_the_next_valence_band_eV": 0.03}, "structure": {"cell": {"a": 5.11, "c": 5.848}, "sites": [["Ba", "1a", 0, 0, 0], ["Ge", "1d", "1/3", "2/3", 0.5], ["Te", "1f", "2/3", "1/3", 0.5], ["O", "6l", 0.0039, 0.3885, 0.6856]], "relaxed_in": "r²SCAN", "starting_structure": "a calculated one, made by putting other elements into a structure from the Materials Project or the Crystallography Open Database and relaxing it with the learned potential PET-OMat"}, "ground_state": {"method": "r²SCAN", "program": "dft", "energy_above_hull_meV_per_atom": 0, "magnetic_order": "none"}, "run_times": {"this_property": ["r²SCAN single point with band energies, 3 runs (9 atoms, 81 k-points): from 7 s (bands at 1 k-point) to 21 s (bands at 70 k-points) on 4 vCPUs (AMD EPYC), summing to 44 s.", "r²SCAN single point with band energies, 3 runs (9 atoms, 81 k-points): from 8 s to 16 s (both of those: bands at 320 k-points) on 16 vCPUs (AMD EPYC), summing to 38 s.", "BoltzTraP2, band interpolation and Boltzmann transport (9 atoms, 6 bands, 375 irreducible k-points): 10 s on 4 vCPUs (AMD EPYC).", "Together these used 14 vCPU-minutes."]}}